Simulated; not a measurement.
{"formula": "ScTi4Co5", "space_group": "P4/mmm", "property": "magnetic ground state among collinear orders", "method": {"name": "r²SCAN", "program": "dft", "known_error": "On metals of V to Ni other than oxides and halides in our tests, it told rightly whether a magnet has a net moment or is an antiferromagnet in 82 of 96, made strong magnets' net moments 14% too large on average, and gave moments to 13 of 22 that have no magnetic order. Its competing phases and elements may have used any of our builds. Put on one zero, their energies agreed within 0.13 meV per atom in nine of ten, but about one magnetic run in fifty ended in another state."}, "notes": ["The moments are spins alone, and a site's is that within a sphere whose radius is about 0.4 of its atom's shortest bond.", "A label such as Ti1 counts that element's sites, in the structure's order.", "The polarisation is averaged over about 0.1 eV.", "Moments that are too large can reverse the polarisation's sign, as they do in iron.", "r²SCAN puts the magnetic metals Cr, Fe and Co too low in energy beside many of their compounds, so one that has been made can seem unstable, most of all where that element is among its competing phases.", "In our tests r²SCAN made most magnetic metals' net moments too large, a few by over half. A weak moment can be several times too large, and even a large one may not be real."], "caution": "Some of these results are doubtful; see the notes after them.", "values": {"magnetic_order": "ferromagnetic", "kind_of_order_is_decided_in_this_method": true, "net_moment_μB_per_formula_unit": 3.84, "magnetisation_T": 0.32, "site_moments_μB": {"Sc": -0.23, "Ti1": -0.34, "Ti2": -0.32, "Co1": 1.43, "Co2": 1.3, "Co3": 1.39}, "spin_polarisation_at_fermi_level_percent": 65, "list_of_orders": [{"order": "parallel spins", "energy_meV_per_magnetic_atom": 0}, {"order": "spins opposed in all of the Co2–Co3 pairs at 2.89 Å, none of the Co1–Co3 pairs at 2.95 Å, none of the Co1–Co1 pairs at 3.01 Å and none of the Co2–Co2 pairs at 3.48 Å", "energy_meV_per_magnetic_atom": 29}, {"order": "spins opposed in none of the Co2–Co3 pairs at 2.89 Å, all of the Co1–Co3 pairs at 2.95 Å, none of the Co1–Co1 pairs at 3.01 Å and none of the Co2–Co2 pairs at 3.48 Å", "energy_meV_per_magnetic_atom": 36}]}, "structure": {"cell": {"a": 3.013, "c": 15.179}, "sites": [["Sc", "1a", 0, 0, 0], ["Ti", "2g", 0, 0, 0.2047], ["Ti", "2g", 0, 0, 0.402], ["Co", "1d", 0.5, 0.5, 0.5], ["Co", "2h", 0.5, 0.5, 0.1147], ["Co", "2h", 0.5, 0.5, 0.3054]], "relaxed_in": "r²SCAN", "starting_structure": "a calculated one from the Alexandria database"}, "ground_state": {"method": "r²SCAN", "program": "dft", "energy_above_hull_meV_per_atom": 2}, "notes_on_the_results": {"notes": ["By their coarse meshes of k-points, the list's energies can be several meV off.", "The opposed moments on Ti are too small to count in the order's name, and over 0.5 μB they would make it ferrimagnetic.", "This is the lowest state found from 27 collinear starts. The list's distances and energies, per Co, are from rougher runs with fewer k-points, on the structure relaxed from parallel spins. With the two compared states relaxed and with the full k-points, the best other state lies 24 meV per Co higher. The list leaves out further states, from +38 up."]}}